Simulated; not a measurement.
{"material": "amorphous Hf₈₂Mg₁₃La₅ oxide", "family": "amorphous high-κ oxides", "design": {"base": "Hf", "second": "La", "second_percent": 5, "third": "Mg", "third_percent": 13, "fourth": null, "fourth_percent": 0, "nitrogen": 0}, "nominal_atomic_percent": {"Hf": 28.82, "La": 1.76, "Mg": 4.57, "O": 64.85}, "method": "One cell of this glass, which learned potentials quenched from the melt and DFT then relaxed. One cell's values scatter about the glass's. Springs kept the hot anions from pairing. So fast a quench leaves more disorder than a real glass has, and the composition may really crystallise or unmix. VASP then calculated the cells in r²SCAN+rVV10 at one k-point, without spin. A cell counts as relaxed if no force is over 0.15 eV/Å. A learned potential proposes how the ions follow a strain or a field, and directions in which it slides are pinned. That can leave one cell's modulus a fifth too high. The moduli are Voigt's averages, an upper bound. Neighbours are counted within 1.32 times the cation's usual distance to its three nearest anions, and their means are over the cations. The mean bond length averages each kind of bond's median. The formation energy is from the elements' crystals and molecules, whose runs had their own cutoff and k-meshes, with no correction. The electrons' responses are plain r²SCAN's. The spectrum is of independent electrons on a finer mesh, with the empty bands raised by HSE06's shift. Tauc's line is fitted where α is 30,000 to 200,000 per cm, and no gap is given where it ends well below the cells' lowest transitions. The index is at 633 nm, from ε∞ in a finite field, with that spectrum's dispersion.", "check_against_measurements": {"summary": "Against measurements on dense films and bulk glasses of oxides and oxynitrides, this method's mean error, and its root-mean-square error in a change, were: density 1% low and 5% (45 cases); Young's modulus 18% low and 21% (29 cases); index 1% high and 3% (34 cases); dielectric constant κ 3% low and 37% (76 cases); Tauc gap 13% low and 23% (31 cases, and 1 with no value). Over amorphous materials of all sorts, they were 1% high and 2% for 50 bond lengths, and 1% high and 13% for 53 coordination numbers. No formation energy or thermal conductivity was compared.", "properties": {"density": {"bar": "met", "least_change_taken_as_resolved": "12%"}, "Young's modulus": {"bar": "missed, with an error in a change of 21% (23% among films), against a bar of 11% and 64% for predicting no change", "least_change_taken_as_resolved": "26%"}, "refractive index": {"bar": "missed, with an error in a change of 4.1% among films, against a bar of 3.5% and 19% for predicting no change", "least_change_taken_as_resolved": "7%"}, "dielectric constant κ": {"bar": "missed, with an error in a change of 37% (45% among films), against a bar of 15% and 90% for predicting no change", "least_change_taken_as_resolved": "57%"}, "Tauc gap": {"bar": "missed, with an error in a change of 23%, against a bar of 9% and 39% for predicting no change", "least_change_taken_as_resolved": "26%"}, "mean bond length": {"bar": "missed, with an error in a change of 2.7% among films, against a bar of 2% and 22% for predicting no change", "least_change_taken_as_resolved": "4%"}, "mean coordination number": {"bar": "missed, with an error in a change of 13% (15% among films), against a bar of 10% and 69% for predicting no change", "least_change_taken_as_resolved": "17%"}}}, "atoms_in_the_cell": {"Hf": 29, "La": 2, "Mg": 5, "O": 66}, "density_g_per_cm3": 8.78, "youngs_modulus_gpa": 160.733, "mean_coordination": 6.306, "mean_bond_length_angstrom": 2.132, "formation_energy_ev_per_atom": -3.67, "bulk_modulus_gpa": 142.562, "shear_modulus_gpa": 61.251, "failures": [], "structure_from_the_learned_potential": {"cubic_cell_side_angstrom": 10.817, "positions_angstrom": {"Hf": [[0.277, 1.409, 2.691], [2.473, 4.056, 4.894], [7.372, 3.669, 2.077], [5.493, 5.743, 4.256], [10.759, 6.763, 4.676], [3.04, 7.742, 5.001], [2.326, 6.82, 7.824], [5.905, 9.277, 4.774], [8.649, 0.152, 8.282], [5.303, 8.436, 7.993], [8.784, 10.532, 4.58], [5.287, 0.632, 1.037], [8.478, 7.861, 7.292], [8.664, 0.82, 0.859], [6.185, 2.72, 9.359], [10.538, 4.513, 2.287], [9.127, 3.112, 8.396], [2.103, 6.666, 2.05], [8.35, 4.722, 5.397], [0.271, 1.811, 6.015], [3.034, 3.199, 8.389], [2.451, 9.718, 0.992], [3.003, 3.026, 0.925], [7.847, 7.012, 2.35], [8.205, 5.489, 10.195], [7.401, 8.791, 10.453], [10.563, 8.462, 10.165], [3.347, 10.777, 6.662], [1.181, 1.002, 9.796]], "La": [[5.938, 2.271, 5.578], [4.751, 6.158, 0.083]], "Mg": [[10.421, 8.868, 2.571], [0.228, 9.411, 6.377], [0.874, 5.094, 9.963], [3.354, 0.505, 3.528], [5.72, 5.334, 7.6]], "O": [[4.984, 3.35, 7.749], [1.36, 5.305, 3.66], [8.716, 5.164, 1.403], [1.822, 3.197, 6.649], [6.36, 4.759, 5.92], [5.394, 8.617, 9.944], [1.692, 2.999, 10.025], [7.029, 10.294, 0.871], [0.884, 7.082, 9.236], [7.455, 3.381, 4.06], [2.25, 5.003, 8.623], [4.189, 10.111, 2.001], [6.964, 6.891, 0.37], [9.606, 3.369, 6.497], [7.511, 4.44, 8.505], [8.979, 8.261, 0.985], [2.853, 5.808, 6.025], [4.363, 4.013, 4.415], [3.745, 9.625, 4.709], [9.969, 9.132, 7.983], [4.284, 3.464, 10.157], [9.936, 1.435, 4.38], [3.872, 1.338, 5.334], [5.494, 1.011, 9.931], [10.092, 8.932, 4.67], [8.298, 1.846, 9.887], [10.764, 1.029, 0.588], [7.684, 8.985, 5.782], [4.214, 2.018, 2.182], [1.611, 10.722, 2.633], [9.159, 10.179, 10.151], [7.436, 1.823, 7.66], [1.17, 3.099, 1.897], [6.157, 5.377, 2.354], [0.829, 8.415, 1.145], [5.307, 10.15, 6.793], [9.931, 4.765, 4.198], [1.177, 7.657, 6.198], [6.755, 4.103, 0.029], [3.252, 8.677, 7.33], [1.34, 9.811, 9.921], [5.136, 7.461, 5.526], [1.403, 2.345, 4.306], [3.188, 4.992, 1.346], [9.345, 2.744, 1.97], [8.856, 7.291, 9.391], [6.911, 1.813, 1.562], [4.323, 6.568, 8.454], [9.422, 6.39, 6.271], [3.257, 7.777, 0.84], [9.454, 0.282, 6.418], [9.451, 10.662, 2.554], [1.37, 0.094, 6.124], [3.791, 6.678, 3.454], [10.529, 1.539, 8.346], [0.645, 5.689, 0.983], [1.506, 7.87, 3.638], [9.878, 4.472, 9.655], [7.577, 6.199, 4.237], [2.767, 1.142, 8.261], [6.752, 7.008, 7.783], [9.833, 6.984, 2.957], [6.644, 8.403, 3.132], [7.326, 9.455, 8.439], [2.84, 0.841, 0.264], [6.836, 0.261, 4.389]]}}, "structure_relaxed_by_dft": {"cubic_cell_side_angstrom": 10.784, "positions_angstrom": {"Hf": [[0.264, 1.407, 2.677], [2.466, 4.038, 4.883], [7.343, 3.657, 2.065], [5.484, 5.743, 4.245], [10.723, 6.719, 4.677], [3.018, 7.737, 5.007], [2.309, 6.802, 7.808], [5.87, 9.26, 4.746], [8.616, 0.156, 8.247], [5.294, 8.418, 7.953], [8.742, 10.484, 4.557], [5.238, 0.616, 0.997], [8.455, 7.841, 7.274], [8.62, 0.818, 0.861], [6.176, 2.704, 9.335], [10.503, 4.514, 2.281], [9.119, 3.104, 8.387], [2.101, 6.648, 2.055], [8.329, 4.694, 5.394], [0.259, 1.805, 5.994], [3.033, 3.181, 8.362], [2.451, 9.678, 0.986], [2.995, 3.019, 0.932], [7.844, 6.986, 2.336], [8.18, 5.481, 10.149], [7.367, 8.772, 10.417], [10.525, 8.436, 10.151], [3.326, 10.751, 6.642], [1.182, 0.997, 9.764]], "La": [[5.91, 2.267, 5.565], [4.744, 6.136, 0.074]], "Mg": [[10.422, 8.83, 2.594], [0.21, 9.386, 6.345], [0.887, 5.074, 9.939], [3.338, 0.514, 3.515], [5.696, 5.319, 7.575]], "O": [[4.973, 3.336, 7.716], [1.366, 5.287, 3.639], [8.687, 5.148, 1.391], [1.806, 3.191, 6.641], [6.345, 4.752, 5.903], [5.363, 8.604, 9.914], [1.693, 2.985, 9.999], [6.99, 10.263, 0.88], [0.873, 7.055, 9.22], [7.424, 3.364, 4.043], [2.272, 4.988, 8.612], [4.185, 10.06, 2.011], [6.95, 6.876, 0.365], [9.589, 3.346, 6.481], [7.503, 4.423, 8.467], [8.963, 8.237, 0.993], [2.83, 5.787, 6.009], [4.355, 4.017, 4.393], [3.73, 9.615, 4.693], [9.935, 9.11, 7.96], [4.285, 3.428, 10.136], [9.89, 1.416, 4.361], [3.827, 1.367, 5.32], [5.489, 0.976, 9.848], [10.036, 8.869, 4.657], [8.269, 1.851, 9.853], [10.725, 1.026, 0.578], [7.643, 8.954, 5.765], [4.191, 2.002, 2.187], [1.601, 10.689, 2.615], [9.11, 10.147, 10.123], [7.429, 1.824, 7.616], [1.164, 3.088, 1.88], [6.147, 5.377, 2.343], [0.837, 8.382, 1.152], [5.291, 10.147, 6.763], [9.916, 4.73, 4.204], [1.159, 7.63, 6.194], [6.726, 4.118, 0.018], [3.242, 8.651, 7.278], [1.336, 9.775, 9.896], [5.127, 7.452, 5.539], [1.378, 2.347, 4.285], [3.179, 4.982, 1.336], [9.299, 2.728, 1.962], [8.833, 7.289, 9.367], [6.85, 1.828, 1.494], [4.308, 6.561, 8.424], [9.386, 6.353, 6.272], [3.257, 7.748, 0.839], [9.43, 0.263, 6.388], [9.415, 10.617, 2.541], [1.364, 0.087, 6.091], [3.785, 6.676, 3.459], [10.5, 1.51, 8.317], [0.648, 5.677, 0.977], [1.493, 7.856, 3.642], [9.858, 4.467, 9.638], [7.582, 6.172, 4.221], [2.747, 1.131, 8.241], [6.741, 6.973, 7.796], [9.84, 6.919, 2.934], [6.637, 8.372, 3.128], [7.289, 9.424, 8.4], [2.876, 0.826, 0.251], [6.801, 0.271, 4.364]]}}, "run_times": ["melt and quench on the learned potential PET-MAD-S 1.6 (with VASP's single points, to correct its pressure), 6 runs (100 to 102 atoms): 4,828 to 8,578 s each on 4 vCPUs (AMD EPYC).", "r²SCAN+rVV10 relaxation in VASP, 6 runs (100 to 102 atoms): 298 to 1,239 s each on 16 vCPUs (AMD EPYC, Intel Xeon).", "r²SCAN response to a field in VASP, 4 runs (100 to 102 atoms): 952 to 3,090 s each on 16 vCPUs (AMD EPYC, Intel Xeon).", "r²SCAN+rVV10 force constants in VASP, 4 runs (100 to 102 atoms): 606 to 1,863 s each on 16 vCPUs (AMD EPYC, Intel Xeon).", "r²SCAN+rVV10 elastic constants in VASP, 6 runs (100 to 102 atoms): 975 to 2,040 s each on 16 vCPUs (AMD EPYC, Intel Xeon).", "HSE06 levels in VASP, 4 runs (100 to 102 atoms): 390 to 455 s each on 16 vCPUs (AMD EPYC).", "r²SCAN optical spectrum in VASP, 4 runs (100 to 102 atoms): 601 to 1,026 s each on 16 vCPUs (AMD EPYC, Intel Xeon)."]}